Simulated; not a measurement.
{"formula": "MnInWO6", "space_group": "P4_2nm", "property": "refractive index and optical absorption", "method": {"name": "r²SCAN+U by independent particles, moved to HSE06's gap, without excitons, local fields, phonons or spin–orbit coupling", "program": "dft", "known_error": "We have no test on magnets, and in our tests on 54 other crystals with direct gaps over 1.2 eV, it missed the refractive index measured below the gap by 3% on average."}, "notes": ["The onsets share the error of HSE06's gap. In our tests on 44 magnetic insulators of 3d metals, HSE06 missed the measured gap, mostly an edge of absorption, by 0.7 eV on average, and was usually too wide.", "Coordinates of k are in the reciprocal axes of the conventional cell.", "The remaining notes are on the crystal's structure and ground state.", "In our tests on oxides, the gap in r²SCAN with a U missed measured ones by 0.5 eV on average, and was about as often too wide as too narrow.", "r²SCAN+U can choose the wrong magnetic order, or give one to a crystal that really has none."], "caution": "Some of these results are doubtful; see the notes after them.", "structure": {"cell": {"a": 4.771, "c": 9.17}, "sites": [["Mn", "2a", 0, 0, 0], ["In", "2a", 0, 0, 0.3316], ["W", "2a", 0, 0, 0.6652], ["O", "4c", 0.1807, 0.1807, 0.8342], ["O", "4c", 0.1936, 0.1936, 0.5222], ["O", "4c", 0.209, 0.209, 0.1587]], "relaxed_in": "r²SCAN+U (U = 1.7 eV on Mn and 3 eV on W)", "starting_structure": "a calculated one from the Alexandria database"}, "values": {"refractive_index_at_long_wavelengths": 2.29, "electronic_permittivity": 5.24, "refractive_index_at_589_nm": 2.47, "refractive_index_at_589_nm_by_polarisation": {"across c": 2.36, "along c": 2.66}, "birefringence_at_long_wavelengths": 0.21, "birefringence_at_589_nm": 0.303, "abbe_number": null, "onset_of_direct_absorption_at_1_per_μm_eV": 2.39, "onset_above_band_gap_eV": 0.06, "onset_of_direct_absorption_at_10_per_μm_eV": 2.59, "direct_absorption_at_589_nm_per_μm": 0, "efficiency_of_an_ideal_solar_cell_0.5_μm_thick_by_direct_absorption_percent": 12.8}, "ground_state": {"method": "r²SCAN+U", "program": "dft", "energy_above_hull_meV_per_atom": 59, "magnetic_order": "ferromagnetic"}, "notes_on_the_results": {"notes": ["Every transition is moved up by 1.44 eV, which makes the least direct gap 2.39 eV, as in HSE06. The band gap in HSE06 is 2.34 eV, and without phonons nothing is absorbed between the two.", "The transition across r²SCAN+U's least direct gap, at a point near k = (0.5, 0.08, 0.5), is weak: its Kane energy 2|p|²/m is 0.11 eV, as a mean over polarisations (0.07 across c and 0.20 along c). That is summed over the 2 transitions within about 0.03 eV of the lowest. No transition at that point up to 3.0 eV higher has a mean Kane energy of 1 eV.", "The polarisations' onsets lie close together: their spread, from where one reaches 1 per μm to where all do, is 0.03 eV.", "Up to 9 eV, the mean ε₂, smoothed by 0.1 eV, has peaks of 2.1 at 2.7 eV, 3.5 at 4.2 eV and 9.0 at 6.3 eV.", "The mean index rises by 0.3097 from 656 to 486 nm, for an Abbe number of 4.7, which doesn't count, since the crystal absorbs at or near those wavelengths.", "Sunlight (AM1.5G) offers 8.4 mA/cm² above the band gap of 2.34 eV, of which a film 500 nm thick on a mirror, with no reflection at its front, absorbs 6.8 by direct transitions. With only the radiative loss of a perfect absorber with that gap, a film's efficiency would be 12.8%. That is as uncertain as the absorption near the edge.", "The shift exceeds the gap that it corrects, so the strength of the absorption near the edge is uncertain. Where that absorption is strong, the index is uncertain too, even at long wavelengths. In a magnet one shift for all transitions is crude, and those within an ion's own shell, which colour many such crystals, are missing. If p, d or f levels of W form a band edge, spin–orbit coupling mixes them, which can brighten a weak or forbidden transition, though not one that parity forbids."]}, "run_times": {"this_property": ["HSE06 single point with band energies (18 atoms, 75 k-points, bands at 7 k-points, spin-polarised): 65 s on 16 vCPUs (AMD EPYC).", "r²SCAN+U single point with independent-particle optics (18 atoms, 200 k-points, 151 bands, k·p interpolation between the k-points, spin-polarised): 3.4 min on 4 vCPUs (AMD EPYC).", "r²SCAN+U single point with independent-particle optics (18 atoms, 200 k-points, 1 k-point for the optics, 43 empty bands, spin-polarised): 47 s on 16 vCPUs (AMD EPYC).", "Together these used 43 vCPU-minutes."]}}